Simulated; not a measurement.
{"formula": "SmCu4Ag", "space_group": "F-43m", "property": "surface energy and work function", "of": {"face": "(1 1 0)", "termination": "half a plane of Cu, with SmCu2Ag at 1.25 Å beneath it as cut"}, "method": {"name": "r²SCAN on a slab", "program": "our DFT code", "known_error": "In our r²SCAN tests, work functions were 0.2 eV too low on average and up to 0.7 (37 faces of 16 crystals), and five elements' mean surface energies within 21% of measurement; compounds' are untested."}, "notes": ["The surface stress is rough: in our test on one face of a metal, it went from 0.8 to 1.9 N/m with the mesh and the thickness.", "The cut leaves half of one plane on each side, and a face that ends in a whole plane can have very different values.", "The cut breaks 22.2 Sm–Cu (2.96 Å), 16.7 Cu–Ag (2.96 Å), 16.7 Cu–Cu (2.55 Å) and 5.6 Sm–Ag (3.09 Å) bonds per nm², for the two new faces together.", "The slab is bare and stoichiometric. A learned potential (PET-OMat) chose its cut and starting positions, from which r²SCAN relaxed it. A reconstruction may have been missed, and no other thickness was tried.", "The remaining notes are on the crystal's structure and ground state.", "Sm is calculated as trivalent, with its 4f electrons held in the core, so their moment and levels are left out. Its PAW file is pslibrary's, regenerated with an added f projector that was set by agreement with VASP."], "values": {"surface_energy_J_per_m2": 1.54, "work_function_eV": 3.78, "tensile_surface_stress_averaged_over_directions_N_per_m": 1.1, "outer_atoms_move_out_from_slab_middle_A": {"Cu": -0.21}}, "structure": {"cell": {"a": 7.137}, "sites": [["Sm", "4a", 0, 0, 0], ["Cu", "16e", 0.6234, 0.6234, 0.6234], ["Ag", "4c", 0.25, 0.25, 0.25]], "relaxed_in": "r²SCAN", "starting_structure": "a calculated one from the Materials Project", "slab": {"atoms": 30, "thickness_A": 12.6, "surface_cell": {"a": 5.05, "b": 7.14, "gamma": 90.0}}}, "ground_state": {"method": "r²SCAN", "program": "our DFT code", "energy_above_hull_meV_per_atom": 0, "magnetic_order_without_4f_moments": "none"}, "notes_on_the_results": {"notes": ["Another cut of this face gives 1.57 J/m², as the mean of its two sides.", "Another cut of this face gives 1.55 J/m²."]}, "run_times": {"this_property": ["The learned potential PET-OMat, first guess at the structure, which DFT may not use (6 atoms): 10 s on 4 vCPUs (AMD EPYC).", "The learned potential PET-OMat, screening and relaxations of candidate slabs, 3 runs (at most 112 atoms): from 57 s (1 face) to 2.6 min (7 faces) on 16 vCPUs (AMD EPYC), summing to 4.5 min.", "Our DFT code, r²SCAN relaxation in a fixed cell, 3 runs (cell with vacuum, 4 steps): from 23 s (24 atoms, 64 k-points) to 62 s (30 atoms, 48 k-points) on 16 vCPUs (AMD EPYC), summing to 2.0 min.", "Our DFT code, r²SCAN relaxation in a fixed cell (48 atoms, 32 k-points, cell with vacuum, 4 steps): 6 s on one H100 GPU.", "Our DFT code, r²SCAN single point, 5 runs: from 53 s (6 atoms, 1,936 k-points) to 3.4 min (48 atoms, 66 k-points, cell with vacuum) on 4 vCPUs, summing to 10 min.", "Our DFT code, r²SCAN single point, 2 runs: 58 s (12 atoms, 1,254 k-points) and 97 s (30 atoms, 88 k-points, cell with vacuum) on 16 vCPUs (AMD EPYC).", "Our DFT code, r²SCAN relaxation in a fixed cell, 4 runs (cell with vacuum, 4 steps): from 41 s (48 atoms, 36 k-points) to 2.5 min (60 atoms, 24 k-points) on 16 vCPUs (AMD EPYC), summing to 5.0 min.", "Our DFT code, r²SCAN single point, 6 runs: from 41 s (12 atoms, 1,216 k-points) to 3.2 min (60 atoms, 48 k-points, cell with vacuum) on 16 vCPUs (AMD EPYC), summing to 8.3 min.", "Our DFT code, r²SCAN single point (6 atoms, 2,299 k-points): 92 s on 4 vCPUs (AMD EPYC).", "Together these used 6.8 vCPU-hours and 6 s of an H100.", "These runs were for 8 cuts of its faces together."]}}